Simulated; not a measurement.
{"formula": "Ca2PuIr2", "space_group": "Immm", "property": "plasma frequency and Fermi velocity", "method": {"name": "r²SCAN", "program": "The DFT code and BoltzTraP2 26.3.1", "known_error": "In our tests on 28 metals, its plasma frequencies missed the measured ones by 13% in the median and were mostly too high, most of all in the magnets Fe and FeSn, at 1.7 and 2.6 times the measured."}, "notes": ["BoltzTraP2 interpolated the bands from 384 irreducible k-points. The sums over the Fermi surface are at 300 K, without spin–orbit coupling. The plasma frequency is Drude's, unscreened. All electrons are taken to have one mean free path λ, which isn't calculated. Correlations that make electrons heavier are left out.", "In reality an actinide's 5f bands are much changed by spin–orbit coupling and by correlation, which are left out, so these figures are only a rough guide wherever those bands reach the Fermi level.", "These are the figures of the magnetic order that is given, and can change much with that order.", "The remaining notes are on the crystal's structure and ground state.", "A partly filled 5f shell has several states in r²SCAN, and a calculation can end in one that is up to 0.1 eV per atom above the lowest, with another gap and another ranking of the magnetic orders. In our tests, r²SCAN's volumes for metals with moments on plutonium ran from 6% too small to 10% too large.", "The ground state's moments on plutonium are the spins alone, without the orbital moments that spin–orbit coupling brings. The real moments on plutonium, and their order, may be quite different, and in many such metals they vanish.", "DFT can miss strong correlation in the 5f bands of plutonium, so the real states at the Fermi level may be quite different.", "r²SCAN can give a metal moments that are too large, or that the real one lacks, and can choose the wrong order."], "values": {"plasma_frequency_eV": 2.8, "rms_fermi_velocity_1e5_m_per_s": 3.88, "resistivity_times_mean_free_path_1e-16_ohm_m2": 27.6, "lowest_plasma_frequency_eV": 1.33, "highest_plasma_frequency_eV": 3.45, "resistivity_times_mean_free_path_along_best_axis_1e-16_ohm_m2": 17.5, "resistivity_times_mean_free_path_along_worst_axis_1e-16_ohm_m2": 112}, "structure": {"cell": {"a": 4.26, "b": 5.856, "c": 9.343}, "sites": [["Ca", "4i", 0, 0, 0.3004], ["Pu", "2b", 0, 0.5, 0.5], ["Ir", "4g", 0, 0.2787, 0]], "relaxed_in": "r²SCAN", "starting_structure": "a calculated one from the Alexandria database"}, "ground_state": {"method": "r²SCAN", "program": "dft", "energy_above_hull_meV_per_atom": 0, "magnetic_order": "antiferromagnetic"}, "notes_on_the_results": {"notes": ["The plasma frequency is 3.45 eV along a, 3.14 along b and 1.33 along c, with a root mean square of 2.80. On their own k-mesh, these sums have 0.46 states per eV and atom at the Fermi level.", "The resistivity times λ is 17.5 × 10⁻¹⁶ Ω m² along a, 23.4 along b and 112 along c, with a harmonic mean of 27.6."]}, "run_times": {"this_property": ["r²SCAN single point with band energies, 5 runs (10 atoms, 384 k-points, spin-polarised): from 68 s (bands at 72 k-points) to 1.8 min (bands at 320 k-points) on 16 vCPUs (Intel Xeon), summing to 7.6 min.", "BoltzTraP2, band interpolation and Boltzmann transport, 3 runs (10 atoms, 14 bands): from 4 s (72 irreducible k-points) to 7 s (384 irreducible k-points) on 4 vCPUs (AMD EPYC), summing to 16 s.", "Together these used 2.1 vCPU-hours."]}}